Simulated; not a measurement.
{"formula": "YScAg6", "space_group": "C2/m", "property": "electric field gradients and quadrupole couplings", "method": {"name": "r²SCAN", "program": "dft", "known_error": "In our tests on 74 crystals, 83 quadrupole couplings of various elements lay typically 10% from the measured ones, and within 25% four times in five, though small ones can be far off."}, "notes": ["The gradients are for atoms at rest. Vzz is the tensor's principal value of largest size. A coupling is the size of eQVzz/h, for the isotope's tabulated quadrupole moment Q (Stone, IAEA, INDC(NDS)-0833, 2021). A site's number counts its element's sites in the structure's order."], "caution": "Some of these results are doubtful; see the notes after them.", "values": {"sites": {"Y": {"Vzz_1e21_V_per_m2": 4.2, "asymmetry": 0.23}, "Sc": {"Vzz_1e21_V_per_m2": 1.64, "asymmetry": 0.5, "Vzz_axis": "at 47° to its shortest bond (to Ag)", "isotope": "45Sc", "quadrupole_coupling_size_MHz": 8.71, "highest_NQR_line_MHz": 1.82}, "Ag1": {"Vzz_1e21_V_per_m2": -1.98, "asymmetry": 0.36}, "Ag2": {"Vzz_1e21_V_per_m2": -2.18, "asymmetry": 0.05}, "Ag3": {"Vzz_1e21_V_per_m2": -4.1, "asymmetry": 0.06}}}, "structure": {"cell": {"a": 9.284, "b": 4.318, "c": 8.595, "beta": 117.45}, "sites": [["Y", "2a", 0, 0, 0], ["Sc", "2c", 0, 0, 0.5], ["Ag", "4i", 0.2467, 0, 0.8637], ["Ag", "4i", 0.2523, 0, 0.3834], ["Ag", "4i", 0.4956, 0, 0.2557]], "relaxed_in": "r²SCAN", "starting_structure": "a calculated one from the Alexandria database"}, "ground_state": {"method": "r²SCAN", "program": "dft", "energy_above_hull_meV_per_atom": 57, "magnetic_order": "none"}, "notes_on_the_results": {"notes": ["At Y, Ag1, Ag2 and Ag3, a coarser mesh of k-points may change the gradient by up to a quarter, or by 0.04 × 10²¹ V/m² where it is small."]}, "run_times": {"this_property": ["r²SCAN single point with electric field gradients, 2 runs (8 atoms): 17 s (1,200 k-points) and 30 s (2,688 k-points) on 16 vCPUs (AMD EPYC)."]}}